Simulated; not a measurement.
{"formula": "Ti2Cr3Si", "space_group": "R-3m", "property": "orbital make-up of the electronic states", "method": {"name": "r²SCAN, with Löwdin's projections of the states", "program": "our DFT code", "known_error": "In our tests on 61 crystals, our DFT code and VASP agreed within 0.05 eV on a centre and 1 point on a share nine times in ten, but another choice of orbitals often changes a share by 10 to 60% of itself, and typically moves a centre by 0.1 eV, or by 0.3 for an early metal's d and 0.7 for a metal's p."}, "notes": ["Our DFT code projects the states on free atoms' orbitals, made orthogonal by Löwdin's method, and our own script averages over energy, so counts and shares are approximate.", "A shell's centre is the mean energy of the middle 80% of its filled states, over all its element's atoms, and its marks are the means around their 10% and 90% points. Its count includes its share of the bonds, so a formally empty shell has one too.", "Energies are from the Fermi level, and states are counted down to −17 eV. A shell may have gaps between its marks, so its centre is a mean and needn't be a level. Weight in a distant band can pull a mark far out, and the centre too.", "Densities of states are of both spins, and are converged to about 5%, except beside narrow peaks and in dips. Those at the Fermi level are averaged over about 0.1 eV, so beside a steep edge they take in its tail.", "The rest of the states lies in shells that aren't named, such as most elements' outer s, or in no orbital, as between the atoms. Most metals' empty p shells aren't projected on, so their neighbours' counts and shares take in part of that weight.", "The remaining notes are on the crystal's structure and ground state.", "r²SCAN puts the magnetic metals Cr, Fe and Co too low in energy beside many of their compounds, so one that has been made can seem unstable, most of all where that element is among its competing phases."], "caution": "The crystal's structure or ground state is in some doubt; see the notes after the results.", "values": {"filled_shells": {"Ti 3d": {"electrons_per_atom": 2.9, "centre_eV": -1.35, "lower_mark_eV": -3.8, "upper_mark_eV": -0.2}, "Cr 3d": {"electrons_per_atom": 5.3, "centre_eV": -1.75, "lower_mark_eV": -3.7, "upper_mark_eV": -0.4}, "Si 3p": {"electrons_per_atom": 3.0, "centre_eV": -3.8, "lower_mark_eV": -5.3, "upper_mark_eV": -1.8}}, "states_at_the_fermi_level_per_eV_per_atom": 0.94, "mean_states_per_eV_per_atom_in_ranges_from_the_fermi_level": {"−1.5 to 0 eV": 1.23, "−0.3 to 0 eV": 1.3, "0 to 0.3 eV": 0.78, "0 to 1.5 eV": 0.83}, "shares_at_the_fermi_level_percent": {"Cr 3d": 43, "Ti 3d": 39, "Si 3p": 2, "the rest": 16}, "states_at_the_fermi_level_per_eV_per_atom_of_its_element": {"Ti 3d": 1.1, "Cr 3d": 0.81, "Si 3p": 0.13}}, "structure": {"cell": {"a": 4.744, "c": 12.212}, "sites": [["Ti", "6c", 0, 0, 0.3775], ["Cr", "9d", 0.5, 0, 0.5], ["Si", "3a", 0, 0, 0]], "relaxed_in": "r²SCAN", "starting_structure": "a calculated one from the Alexandria database"}, "ground_state": {"method": "r²SCAN", "program": "our DFT code", "energy_above_hull_meV_per_atom": 168, "magnetic_order": "none"}, "notes_on_the_results": {"notes": ["Within 1.5 eV of the Fermi level the density of states, per eV and atom and averaged over about 0.1 eV, is highest (1.95) at the upper end of that range. Within 1.5 eV of the Fermi level it is lowest (0.39) at +0.45 eV.", "The remaining notes are on the crystal's structure and ground state.", "Another structure of this formula, one from the Materials Project in space group P6_3/mmc, lies 27 meV per atom below the crystal."]}, "run_times": {"this_property": ["Our DFT code, r²SCAN single point with density of states (6 atoms, 9×9×9 k-mesh, 17×17×17 k-mesh for the density of states): 17 s on 16 vCPUs (Intel Xeon)."]}}